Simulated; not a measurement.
{"formula": "V3Te4Se2", "space_group": "P3m1", "property": "band gap", "method": {"name": "HSE06, without phonons or spin–orbit coupling", "program": "dft", "known_error": "In our tests HSE06 left no gap in two magnets that are measured to have one of about 1 eV or more."}, "notes": ["The calculation keeps the crystal's symmetry, so it could miss a gap that needs orbitals or charges to order, or atoms to pair.", "The remaining notes are on the crystal's structure and ground state.", "Without a U, r²SCAN+rVV10 can turn an insulating sulfide or selenide with moments into a metal, as r²SCAN did GaV₄S₈ in our tests, though most such metals had no gap in HSE06 either.", "r²SCAN+rVV10 can give a metal moments that are too large, or that the real one lacks, and can choose the wrong order."], "caution": "The crystal's structure or ground state is in some doubt; see the notes after the results.", "structure": {"cell": {"a": 3.514, "c": 20.882}, "sites": [["V", "1a", 0, 0, 0], ["V", "1a", 0, 0, 0.3458], ["V", "1b", "1/3", "2/3", 0.6627], ["Te", "1a", 0, 0, 0.5783], ["Te", "1a", 0, 0, 0.747], ["Te", "1b", "1/3", "2/3", 0.0844], ["Te", "1b", "1/3", "2/3", 0.9157], ["Se", "1b", "1/3", "2/3", 0.2722], ["Se", "1b", "1/3", "2/3", 0.4195]], "relaxed_in": "r²SCAN+rVV10", "starting_structure": "a calculated one from the Alexandria database"}, "values": {"band_gap_eV": 0.0}, "ground_state": {"method": "r²SCAN+rVV10", "program": "dft", "energy_above_hull_meV_per_atom": 163, "band_gap_eV": 0.0, "band_gap_with_spin_orbit_eV": 0.0, "magnetic_order": "antiferromagnetic", "kind_of_order_is_decided_in_this_method": false}, "notes_on_the_results": {"notes": ["The valence and conduction bands overlap, by at least 0.47 eV.", "The remaining notes are on the crystal's structure and ground state.", "The magnetic order is undecided, since the lowest states are too close to rank with confidence."]}, "run_times": {"this_property": ["HSE06 single point with band energies (18 atoms, 64 k-points, bands at 6 k-points, spin-polarised): 3.3 min on 32 vCPUs (Intel Xeon).", "PBEsol+U single point, 2 runs (18 atoms, 16 k-points, spin-polarised): 3.4 to 14 min each on 4 vCPUs (Intel Xeon).", "PBEsol+U single point (18 atoms, 16 k-points, spin-polarised): 5.5 min on 16 vCPUs (AMD EPYC).", "PBEsol+U search for the lowest filling of the orbitals (18 atoms, 16 k-points, spin-polarised, light settings): 17 min on 16 vCPUs (Intel Xeon).", "PBEsol+U single point (18 atoms, 16 k-points, spin-polarised): 25 s on 4 vCPUs (Intel Xeon).", "HSE06 single point (18 atoms, 64 k-points, spin-polarised): 4.7 min on 16 vCPUs (Intel Xeon).", "Together these used 10 vCPU-hours."]}}